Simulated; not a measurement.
{"subject": "A step of wet etching: the Al–O bond of Al(OH)₂(H₂O)–OSi(OH)₃, attacked in water by H₂O₂, keeping its O–O bond, with 3 further water molecules", "context": "The cluster is a free molecule that stands for one site of a silicate of Al, with no lattice to hold it. A metal starts with at most four neighbours here, fewer than it has in many solids, and so may react far more easily than its film. Its levels include its uptake of water, which is taken to be fast, so they aren't like for like with a nonmetal's. It can take up only the case's own few waters, which it shares with any second metal, so it may still have too few. The etchant is met in peroxide baths. Clusters and etchants are crossed systematically, so this needn't be a workable etch, and one step's rate isn't a film's etch rate.", "cluster_smiles": "O[Si](O)(O)[O:2][Al:1]([OH])([OH])<-[OH2]", "etchant_smiles": "[OH:3]O", "numbered_atoms": "1 is the centre, 2 leaves it, and 3 or an atom like it attacks. Protons on N, O, S and halogens are free to move, so the names are of the starting forms.", "total_charge": 0, "method": {"search": "A learned potential (OrbMol-v2), with a correction for the solvent that we fitted to DFT, searched at random for the complexes, intermediates and saddles, with protons passing directly or by way of the other molecules. It kept only paths on which the named etchant breaks the named bond, though a water may bind the centre too, and which leave the cluster's other bonds whole. So an attack by another of the molecules, on another bond or on a capping group may be faster. It also left out structures with a further bridge to a metal, which can be much lower. Most of that search ran on a quicker network that we taught to copy the potential, which then refined the lowest. A second search tried more of the waters on each metal, and other ways of sharing them and their protons, at the minima and saddles of the likelier paths, and a third did so again at those that then seemed to decide the barrier. DFT converged those that seemed clearly lower, and ωB97M-V chose among them. B3LYP-D4 binds each of a metal's ligands about 10 kJ/mol more weakly than ωB97M-V. That, and its liking for H₃O⁺, were then allowed for in choosing those forms, the paths and the side wells. All structures are closed shells, so no path by way of radicals, or of the solid's own electrons and holes, was searched.", "structures_and_vibrations": "B3LYP-D4 in PySCF, in a C-PCM continuum of water with SMD's radii (but at least 2 Å for metals), then converged the lowest candidates, followed each saddle downhill to both its ends by relaxations in short steps, and gave the vibrations, by differences of its forces. Its basis is def2-SVP on H to F, and def2-TZVP on heavier atoms without the main groups' f functions, with diffuse functions on N, chalcogens and halogens. Every structure, vibration and energy here is from DFT or beyond. ", "energies": "Final energies are single points by PySCF, in the def2-TZVPD basis with density fitting, in SMD's continuum of water at 25 °C, with SMD18's radii for Br and I and at least 2 Å for each metal. Elements past Kr have def2's scalar-relativistic core potentials, and there is no other relativity, no spin–orbit coupling and no counterpoise correction. The second continuum is C-PCM, with 1.2 times the van der Waals radii (1.32 Å for H, and at least 2.4 Å for metals) and no surface tensions. The values in a vacuum are on the same structures. There most ions with two or more negative charges don't bind their last electrons, which only the basis holds in. CCSD(T) is a composite estimate of its basis limit in a vacuum, with ωB97M-V's solvation energy added: Hartree–Fock in quadruple zeta, MP2's correlation extrapolated from triple and quadruple zeta (both by PySCF), and Psi4's DLPNO-CCSD(T) less its local MP2 in triple zeta, with its normal cut-offs, but for a tight one on pairs and looser ones on triples. The bases are jun-cc-pV(n+d)Z for H, B to F and Al to Cl, cc-pwCVnZ for the d block, and aug-cc-pwCVnZ less its highest diffuse shell for the heavier p block, with core potentials from Cu on. The d block's outer cores and the heavier p block's d shells are correlated, and other cores are frozen. On 14 small reactions of ours, the local approximation was 0.014 eV (0.6% of their mean size) from canonical CCSD(T) on average, and at most 0.04 eV (3%), and bound every complex a little too weakly.", "charges_and_bond_orders": "Charges, Wiberg's bond orders (both in intrinsic atomic orbitals) and frontier levels are ωB97M-V's in SMD. Atoms are numbered by their lines in that point's own structure, and angles are in degrees.", "free_energies": "A free energy adds to each method's energy the zero-point and thermal terms of a rigid rotor and harmonic oscillator, with Grimme's free-rotor entropy for soft modes, at 1 mol/L. Each state is the lowest arrangement that was found for it, with no symmetry number or entropy of conformers, so values are for one bond. Changes of conformer and of hydrogen bonds, the moves of protons away from an intermediate's centre or within the reactants' and products' complexes, and a metal's uptake of water are all taken to be fast.", "barriers_and_rates": "The barrier is the largest rise in free energy along the path, from the separate reactants, their complex, or any intermediate that is reached before that rise's top. B3LYP-D4, with estimated thermal terms, judges which minima off the path are so reached. But where such a minimum seemed deep enough to raise the barrier, and its way in lay within about 30 kJ/mol of that top, ωB97M-V at 25 °C settles it for all methods. Every method's barrier is along the path that is lowest by ωB97M-V, which needn't be its own lowest. Rates are Eyring's, with no tunnelling or recrossing. The continuum is that of pure water at 25 °C at every temperature, which is a rough stand-in for a hot or concentrated bath, and its own entropy is counted in the energy. Bringing molecules together costs a gas's entropy here, so a barrier from the separate reactants probably grows too fast with temperature, by roughly 15 kJ/mol in 100 K, and these rates give no reliable activation energy."}, "known_errors": "These calculations missed their check against measurements, in every method. On 31 measured rates of molecules in water, ωB97M-V's barriers are 13 kJ/mol (17%) off on average, which is over a hundredfold in rate. It orders 49 of 53 clearly different pairs of molecules' rates rightly, but its differences are about as far off as the measured ones are large. Against 19 etch rates of Si, Ge and their compounds, each taken as one site's barrier, it's 27 kJ/mol (30%) off, and orders only 16 of 21 clear pairs rightly, so it doesn't predict selectivities. Its 22 activation energies are 30 kJ/mol (51%) too low on average. No molecule tested an oxidation, fluoride's attack on Si, or any bond of Si or Ge but Si–O, and nothing tested HfO₂, ZrO₂, a low-k film or any III–V compound but AlN. For metals, ωB97M-V's barriers are 15 kJ/mol (29%) too low on average for eight exchanges on dissolved Al and Ga. Against nine etch rates of metals' oxides they are 44 (54%) too low, and order only 8 of 14 clear pairs rightly. In our own tests, three new searches in place of the one, with an earlier and less thorough way of following them up, moved 102 barriers by 4 kJ/mol (6%) on average, 13 of them by over 10, and by at most 26. Converging and vibrating the structures again in a triple-zeta basis on every atom moved 21 smaller cases' barriers by 1.2 kJ/mol (1.4%) on average, and by at most 4. The forces leave out the grid's response. Adding it, on a finer grid, moved 34 structures' free energies by 0.3 kJ/mol on average (0.4% of a typical barrier), and by at most 3.", "separate_reactants": {"about": "The zero of every level is the cluster alone at 1 mol/L, and the etchant together with its waters at 1 mol/L, each in the continuum. Its metal has taken up no more water there, so the other levels include any that it then binds.", "cluster": {"centre": "Al2", "centre's_charge": 1.58, "centre's_neighbours": [{"atoms": "Al2–O5", "group": "O(Si), which leaves", "length_ang": 1.746, "bond_order": 0.56, "charge": -1.08, "hydrogen_bonds_accepted": 0}, {"atoms": "Al2–O1", "group": "OH", "length_ang": 1.735, "bond_order": 0.66, "charge": -0.99, "hydrogen_bonds_accepted": 0, "angle_from_the_leaving_atom": 117}, {"atoms": "Al2–O3", "group": "OH", "length_ang": 1.735, "bond_order": 0.66, "charge": -0.99, "hydrogen_bonds_accepted": 0, "angle_from_the_leaving_atom": 111}, {"atoms": "Al2–O4", "group": "OH₂", "length_ang": 1.889, "bond_order": 0.37, "charge": -0.72, "hydrogen_bonds_accepted": 0, "angle_from_the_leaving_atom": 98}], "highest_filled_eV": -10.998, "lowest_empty_eV": 0.437}, "etchant_with_its_waters": {"molecules": "H₂O₂ + 3 H₂O", "highest_filled_eV": -10.452}}, "mechanism": "binding first: the metal takes a new group, beside its waters or in place of one, and the bond breaks afterwards", "lowest_path_found": [{"point": "the reactants' complex", "molecules": "AlSiH₇O₇ + H₂O₂ + 3 H₂O", "free_energy_at_25_C_kJ_per_mol": {"ωB97M-V": -7.7, "PBE0-D3(BJ)": -18.7, "r²SCAN-D4": -21.3, "LC-ωPBE-D3(BJ)": -7.9, "CCSD(T)": -1.1, "ωB97M-V in C-PCM": -13.4}, "energy_without_thermal_terms_by_ωB97M-V_kJ_per_mol": -80.2, "centre": "Al6", "centre's_charge": 1.57, "centre's_neighbours": [{"atoms": "Al6–O5", "group": "O(Si), which leaves", "length_ang": 1.736, "bond_order": 0.58, "charge": -1.07, "hydrogen_bonds_accepted": 0}, {"atoms": "Al6–O7", "group": "OH", "length_ang": 1.748, "bond_order": 0.62, "charge": -0.94, "hydrogen_bonds_accepted": 1, "angle_from_the_leaving_atom": 109}, {"atoms": "Al6–O8", "group": "OH", "length_ang": 1.751, "bond_order": 0.6, "charge": -0.93, "hydrogen_bonds_accepted": 1, "angle_from_the_leaving_atom": 110}, {"atoms": "Al6–O9", "group": "OH₂", "length_ang": 1.848, "bond_order": 0.42, "charge": -0.76, "hydrogen_bonds_accepted": 0, "angle_from_the_leaving_atom": 106}]}, {"point": "saddle 1", "what": "Between the two ends of its descents, Al6–O11 forms.", "unstable_mode_per_cm": "64i", "that_mode_mostly_changes": ["Al6–O11"], "free_energy_at_25_C_kJ_per_mol": {"ωB97M-V": 3.5, "PBE0-D3(BJ)": -1.8, "r²SCAN-D4": -7.6, "LC-ωPBE-D3(BJ)": 4.8, "CCSD(T)": 10.4, "ωB97M-V in C-PCM": -7.8}, "energy_without_thermal_terms_by_ωB97M-V_kJ_per_mol": -64.0, "centre": "Al6", "centre's_charge": 1.53, "centre's_neighbours": [{"atoms": "Al6–O5", "group": "O(Si), which leaves", "length_ang": 1.734, "bond_order": 0.58, "charge": -1.06, "hydrogen_bonds_accepted": 0}, {"atoms": "Al6–O7", "group": "OH", "length_ang": 1.756, "bond_order": 0.6, "charge": -0.94, "hydrogen_bonds_accepted": 1, "angle_from_the_leaving_atom": 118}, {"atoms": "Al6–O8", "group": "OH", "length_ang": 1.755, "bond_order": 0.6, "charge": -0.94, "hydrogen_bonds_accepted": 1, "angle_from_the_leaving_atom": 112}, {"atoms": "Al6–O9", "group": "OH₂", "length_ang": 1.87, "bond_order": 0.4, "charge": -0.73, "hydrogen_bonds_accepted": 0, "angle_from_the_leaving_atom": 101}, {"atoms": "Al6–O11", "group": "OH(O)", "length_ang": 2.737, "bond_order": 0.11, "charge": -0.41, "hydrogen_bonds_accepted": 0, "angle_from_the_leaving_atom": 82}]}, {"point": "intermediate 1", "what": "an intermediate with the bond whole, and a new group other than water on the metal", "molecules": "AlSiH₉O₉ + 3 H₂O", "free_energy_at_25_C_kJ_per_mol": {"ωB97M-V": 2.0, "PBE0-D3(BJ)": 1.1, "r²SCAN-D4": -9.4, "LC-ωPBE-D3(BJ)": 6.2, "CCSD(T)": 9.9, "ωB97M-V in C-PCM": -9.7}, "energy_without_thermal_terms_by_ωB97M-V_kJ_per_mol": -76.4, "centre": "Al6", "centre's_charge": 1.49, "centre's_neighbours": [{"atoms": "Al6–O5", "group": "O(Si), which leaves", "length_ang": 1.75, "bond_order": 0.55, "charge": -1.07, "hydrogen_bonds_accepted": 0}, {"atoms": "Al6–O7", "group": "OH", "length_ang": 1.773, "bond_order": 0.58, "charge": -0.95, "hydrogen_bonds_accepted": 1, "angle_from_the_leaving_atom": 118}, {"atoms": "Al6–O8", "group": "OH", "length_ang": 1.769, "bond_order": 0.59, "charge": -0.95, "hydrogen_bonds_accepted": 1, "angle_from_the_leaving_atom": 120}, {"atoms": "Al6–O9", "group": "OH₂", "length_ang": 1.948, "bond_order": 0.35, "charge": -0.72, "hydrogen_bonds_accepted": 0, "angle_from_the_leaving_atom": 92}, {"atoms": "Al6–O11", "group": "OH(O)", "length_ang": 2.129, "bond_order": 0.27, "charge": -0.38, "hydrogen_bonds_accepted": 0, "angle_from_the_leaving_atom": 87}]}, {"point": "saddle 2", "what": "Between the two ends of its descents, H23 moves from O11 to O14.", "unstable_mode_per_cm": "88i", "that_mode_mostly_changes": ["O11–H23", "O14–H23"], "free_energy_at_25_C_kJ_per_mol": {"ωB97M-V": 18.0, "PBE0-D3(BJ)": 4.6, "r²SCAN-D4": -1.5, "LC-ωPBE-D3(BJ)": 15.3, "CCSD(T)": 28.2, "ωB97M-V in C-PCM": 12.3}, "energy_without_thermal_terms_by_ωB97M-V_kJ_per_mol": -38.2, "centre": "Al6", "centre's_charge": 1.54, "centre's_neighbours": [{"atoms": "Al6–O5", "group": "O(Si), which leaves", "length_ang": 1.738, "bond_order": 0.58, "charge": -1.07, "hydrogen_bonds_accepted": 0}, {"atoms": "Al6–O7", "group": "OH", "length_ang": 1.757, "bond_order": 0.58, "charge": -0.94, "hydrogen_bonds_accepted": 1, "angle_from_the_leaving_atom": 109}, {"atoms": "Al6–O8", "group": "OH", "length_ang": 1.741, "bond_order": 0.65, "charge": -0.99, "hydrogen_bonds_accepted": 0, "angle_from_the_leaving_atom": 114}, {"atoms": "Al6–O11", "group": "O(O)", "length_ang": 1.833, "bond_order": 0.43, "charge": -0.5, "hydrogen_bonds_accepted": 1, "angle_from_the_leaving_atom": 108}], "other_changing_bonds": [{"atoms": "O11–H23", "length_ang": 1.282, "bond_order": 0.34}, {"atoms": "O14–H23", "length_ang": 1.139, "bond_order": 0.49}], "other_imaginary_modes_counted_as_real_per_cm": ["17i"]}, {"point": "intermediate 2", "what": "an intermediate with the bond whole, and a new group other than water on the metal", "molecules": "AlSiH₉O₉ + 3 H₂O", "free_energy_at_25_C_kJ_per_mol": {"ωB97M-V": 5.7, "PBE0-D3(BJ)": 4.5, "r²SCAN-D4": -6.7, "LC-ωPBE-D3(BJ)": 9.8, "CCSD(T)": 14.8, "ωB97M-V in C-PCM": -0.1}, "energy_without_thermal_terms_by_ωB97M-V_kJ_per_mol": -73.4, "centre": "Al6", "centre's_charge": 1.48, "centre's_neighbours": [{"atoms": "Al6–O5", "group": "O(Si), which leaves", "length_ang": 1.761, "bond_order": 0.55, "charge": -1.06, "hydrogen_bonds_accepted": 0}, {"atoms": "Al6–O7", "group": "OH₂", "length_ang": 1.972, "bond_order": 0.34, "charge": -0.72, "hydrogen_bonds_accepted": 0, "angle_from_the_leaving_atom": 90}, {"atoms": "Al6–O8", "group": "OH", "length_ang": 1.757, "bond_order": 0.64, "charge": -0.99, "hydrogen_bonds_accepted": 0, "angle_from_the_leaving_atom": 122}, {"atoms": "Al6–O9", "group": "OH₂", "length_ang": 1.983, "bond_order": 0.32, "charge": -0.71, "hydrogen_bonds_accepted": 1, "angle_from_the_leaving_atom": 93}, {"atoms": "Al6–O10", "group": "O(O)", "length_ang": 1.839, "bond_order": 0.5, "charge": -0.57, "hydrogen_bonds_accepted": 1, "angle_from_the_leaving_atom": 117}]}, {"point": "saddle 3", "what": "Between the two ends of its descents, H28 moves from O14 to O5.", "unstable_mode_per_cm": "577i", "that_mode_mostly_changes": ["O14–H28", "O5–H28"], "free_energy_at_25_C_kJ_per_mol": {"ωB97M-V": 36.3, "PBE0-D3(BJ)": 30.0, "r²SCAN-D4": 15.6, "LC-ωPBE-D3(BJ)": 35.3, "CCSD(T)": 49.0, "ωB97M-V in C-PCM": 35.0}, "energy_without_thermal_terms_by_ωB97M-V_kJ_per_mol": -25.0, "centre": "Al6", "centre's_charge": 1.47, "centre's_neighbours": [{"atoms": "Al6–O5", "group": "OH(Si), which leaves", "length_ang": 1.861, "bond_order": 0.41, "charge": -0.95, "hydrogen_bonds_accepted": 0}, {"atoms": "Al6–O7", "group": "OH", "length_ang": 1.778, "bond_order": 0.59, "charge": -0.93, "hydrogen_bonds_accepted": 1, "angle_from_the_leaving_atom": 120}, {"atoms": "Al6–O8", "group": "OH", "length_ang": 1.78, "bond_order": 0.58, "charge": -0.93, "hydrogen_bonds_accepted": 1, "angle_from_the_leaving_atom": 114}, {"atoms": "Al6–O9", "group": "OH₂", "length_ang": 2.04, "bond_order": 0.29, "charge": -0.69, "hydrogen_bonds_accepted": 0, "angle_from_the_leaving_atom": 84}, {"atoms": "Al6–O11", "group": "O(O)", "length_ang": 1.877, "bond_order": 0.45, "charge": -0.57, "hydrogen_bonds_accepted": 1, "angle_from_the_leaving_atom": 87}], "other_changing_bonds": [{"atoms": "O5–H28", "length_ang": 1.195, "bond_order": 0.41}, {"atoms": "O14–H28", "length_ang": 1.223, "bond_order": 0.4}]}, {"point": "intermediate 3", "what": "an intermediate with the bond whole, and a new group other than water on the metal", "molecules": "AlSiH₉O₉ + 3 H₂O", "free_energy_at_25_C_kJ_per_mol": {"ωB97M-V": 29.0, "PBE0-D3(BJ)": 24.0, "r²SCAN-D4": 12.8, "LC-ωPBE-D3(BJ)": 30.3, "CCSD(T)": 35.9, "ωB97M-V in C-PCM": 19.0}, "energy_without_thermal_terms_by_ωB97M-V_kJ_per_mol": -42.1, "centre": "Al6", "centre's_charge": 1.49, "centre's_neighbours": [{"atoms": "Al6–O5", "group": "OH(Si), which leaves", "length_ang": 1.964, "bond_order": 0.34, "charge": -0.87, "hydrogen_bonds_accepted": 0}, {"atoms": "Al6–O7", "group": "OH", "length_ang": 1.772, "bond_order": 0.58, "charge": -0.93, "hydrogen_bonds_accepted": 1, "angle_from_the_leaving_atom": 91}, {"atoms": "Al6–O8", "group": "OH", "length_ang": 1.772, "bond_order": 0.58, "charge": -0.94, "hydrogen_bonds_accepted": 1, "angle_from_the_leaving_atom": 91}, {"atoms": "Al6–O11", "group": "O(O)", "length_ang": 1.839, "bond_order": 0.5, "charge": -0.56, "hydrogen_bonds_accepted": 1, "angle_from_the_leaving_atom": 83}, {"atoms": "Al6–O14", "group": "OH₂", "length_ang": 1.996, "bond_order": 0.33, "charge": -0.7, "hydrogen_bonds_accepted": 0, "angle_from_the_leaving_atom": 172}]}, {"point": "saddle 4", "what": "Between the two ends of its descents, Al6–O5 breaks.", "unstable_mode_per_cm": "68i", "that_mode_mostly_changes": ["O5–Al6"], "free_energy_at_25_C_kJ_per_mol": {"ωB97M-V": 40.0, "PBE0-D3(BJ)": 38.0, "r²SCAN-D4": 30.7, "LC-ωPBE-D3(BJ)": 44.8, "CCSD(T)": 48.8, "ωB97M-V in C-PCM": 37.5}, "energy_without_thermal_terms_by_ωB97M-V_kJ_per_mol": -27.9, "centre": "Al6", "centre's_charge": 1.52, "centre's_neighbours": [{"atoms": "Al6–O5", "group": "OH(Si), which leaves", "length_ang": 2.725, "bond_order": 0.11, "charge": -0.89, "hydrogen_bonds_accepted": 0}, {"atoms": "Al6–O7", "group": "OH", "length_ang": 1.749, "bond_order": 0.6, "charge": -0.93, "hydrogen_bonds_accepted": 1, "angle_from_the_leaving_atom": 82}, {"atoms": "Al6–O8", "group": "OH", "length_ang": 1.736, "bond_order": 0.67, "charge": -0.99, "hydrogen_bonds_accepted": 0, "angle_from_the_leaving_atom": 76}, {"atoms": "Al6–O9", "group": "OH₂", "length_ang": 1.882, "bond_order": 0.4, "charge": -0.72, "hydrogen_bonds_accepted": 0, "angle_from_the_leaving_atom": 174}, {"atoms": "Al6–O10", "group": "O(O)", "length_ang": 1.797, "bond_order": 0.51, "charge": -0.57, "hydrogen_bonds_accepted": 1, "angle_from_the_leaving_atom": 81}]}, {"point": "the products' complex", "molecules": "AlH₅O₅ + SiH₄O₄ + 3 H₂O", "free_energy_at_25_C_kJ_per_mol": {"ωB97M-V": 22.2, "PBE0-D3(BJ)": 13.0, "r²SCAN-D4": 8.4, "LC-ωPBE-D3(BJ)": 24.1, "CCSD(T)": 29.3, "ωB97M-V in C-PCM": 19.5}, "energy_without_thermal_terms_by_ωB97M-V_kJ_per_mol": -43.5, "centre": "Al6", "centre's_charge": 1.56, "centre's_neighbours": [{"atoms": "Al6–O5", "group": "OH(Si), which leaves", "length_ang": 3.781, "bond_order": 0, "charge": -0.9, "hydrogen_bonds_accepted": 1}, {"atoms": "Al6–O7", "group": "OH", "length_ang": 1.745, "bond_order": 0.6, "charge": -0.94, "hydrogen_bonds_accepted": 1}, {"atoms": "Al6–O8", "group": "OH", "length_ang": 1.731, "bond_order": 0.67, "charge": -0.98, "hydrogen_bonds_accepted": 0}, {"atoms": "Al6–O9", "group": "OH₂", "length_ang": 1.839, "bond_order": 0.43, "charge": -0.75, "hydrogen_bonds_accepted": 0}, {"atoms": "Al6–O11", "group": "O(O)", "length_ang": 1.793, "bond_order": 0.5, "charge": -0.58, "hydrogen_bonds_accepted": 1}]}], "barrier": {"at_25_C_kJ_per_mol": {"ωB97M-V": 47.7, "PBE0-D3(BJ)": 56.8, "r²SCAN-D4": 52.0, "LC-ωPBE-D3(BJ)": 52.7, "CCSD(T)": 50.1, "ωB97M-V in C-PCM": 50.8}, "range_over_the_methods_kJ_per_mol": 9.1, "that_range_as_percent_of_ωB97M-V's_barrier": 19, "by_ωB97M-V_it_runs": "from the reactants' complex to saddle 4", "its_parts_by_ωB97M-V_kJ_per_mol": {"energy_in_a_vacuum": 77.3, "the_continuum": -24.9, "zero_point_energy": -3.9, "thermal_enthalpy": 0.2, "minus_T_times_entropy": -0.9}, "the_same_rise_by_the_structures'_B3LYP-D4_kJ_per_mol": 59.2}, "rates": [{"celsius": 25, "barrier_by_ωB97M-V_kJ_per_mol": 47.7, "log10_of_the_rate_per_second_with_1_mol_per_L_of_etchant": {"ωB97M-V": 4.4, "PBE0-D3(BJ)": 2.8, "r²SCAN-D4": 3.7, "LC-ωPBE-D3(BJ)": 3.6, "CCSD(T)": 4.0, "ωB97M-V in C-PCM": 3.9}}, {"celsius": 80, "barrier_by_ωB97M-V_kJ_per_mol": 52.0, "log10_of_the_rate_per_second_with_1_mol_per_L_of_etchant": {"ωB97M-V": 5.2, "PBE0-D3(BJ)": 4.5, "r²SCAN-D4": 5.2, "LC-ωPBE-D3(BJ)": 4.5, "CCSD(T)": 3.8, "ωB97M-V in C-PCM": 5.4}}], "net_reaction": {"about": "That bond's reaction with the neutral reagent, between separate molecules in the continuum with no explicit water, each at 1 mol/L but for water, which is pure. Against eight measured equilibria, ωB97M-V's net reactions are 28 kJ/mol (109%) too favourable for the four in which HF replaces a borate's OH, and 6 (47%) off on average for the rest.", "smiles": "OO + [OH][Al]([OH])(<-[OH2])[O][Si](O)(O)O >> O[O][Al]([OH])([OH])<-[OH2] + O[Si](O)(O)O", "free_energy_at_25_C_kJ_per_mol": {"ωB97M-V": 30.7, "PBE0-D3(BJ)": 34.4, "r²SCAN-D4": 30.9, "LC-ωPBE-D3(BJ)": 34.5, "CCSD(T)": 31.0, "ωB97M-V in C-PCM": 38.5}, "energy_without_thermal_terms_by_ωB97M-V_kJ_per_mol": 42.8}, "other_saddles_or_held_points": {"about": "These are the structures' own B3LYP-D4 energies, with no thermal terms, above the reactants' complex. None is on the paths above.", "list": [{"between": ["the reactants' complex", "an intermediate with the bond whole, and a new group other than water on the metal"], "is_a_saddle": true, "energy_kJ_per_mol": 58.8, "changing_bonds_ang": ["Al–O 2.69"]}, {"between": ["intermediate 3", "an intermediate with the bond whole, and a new group other than water on the metal"], "is_a_saddle": true, "energy_kJ_per_mol": 82.2, "changing_bonds_ang": ["O–H 1.48", "O–H 1.25", "O–H 1.05", "O–H 1.18"]}, {"between": ["the products' complex", "an intermediate with the bond whole, and a new group other than water on the metal"], "is_a_saddle": true, "energy_kJ_per_mol": 85.2, "changing_bonds_ang": ["O–Al 2.77", "O–H 1.08", "O–H 1.39"]}]}, "starts_in_the_search": 9853, "series": ["M(OH)₂(H₂O)–OSi(OH)₃, in which what changes is the element M", "Al(OH)₂(H₂O)–OSi(OH)₃ with each etchant"], "structures_ang": {"the separate cluster": ["O 0.134 1.216 2.750", "Al 0.740 0.417 1.334", "O 2.472 0.324 1.316", "O 0.028 -1.332 1.302", "O 0.112 0.955 -0.204", "Si -0.574 0.390 -1.535", "O 0.335 0.539 -2.889", "O -0.872 -1.205 -1.175", "O -1.940 1.174 -1.977", "H -0.822 1.285 2.871", "H 2.945 0.291 2.158", "H -0.344 -1.583 0.410", "H 0.518 -2.089 1.665", "H 1.223 0.153 -2.888", "H -1.303 -1.795 -1.811", "H -2.653 1.261 -1.327"], "the reactants' complex": ["O 2.679 0.270 -0.596", "Si 1.418 1.061 -1.265", "O 0.964 2.365 -0.339", "O 2.030 1.587 -2.696", "O 0.101 0.168 -1.422", "Al -1.130 -0.707 -0.565", "O -1.200 -2.344 -1.173", "O -2.616 0.219 -0.553", "O -0.554 -0.809 1.188", "O -2.269 2.570 0.567", "O -1.575 3.319 -0.450", "O 1.897 -1.755 1.066", "O -0.695 1.427 2.497", "O 1.161 -3.605 -0.719", "H 2.476 -0.449 0.052", "H 1.629 3.037 -0.126", "H 1.495 2.204 -3.218", "H -2.473 1.691 0.112", "H -3.440 -0.210 -0.283", "H 0.373 -1.182 1.296", "H -0.612 0.038 1.749", "H -1.950 -2.901 -0.923", "H -0.641 2.988 -0.380", "H 2.415 -2.087 1.815", "H 1.721 -2.533 0.464", "H -1.215 1.386 3.315", "H -1.238 1.963 1.867", "H 0.265 -3.215 -0.908", "H 0.986 -4.493 -0.371"], "saddle 1": ["O -1.499 1.249 2.125", "Si -1.594 0.304 0.763", "O -1.921 -1.241 1.171", "O -2.826 0.834 -0.202", "O -0.238 0.529 -0.038", "Al 1.371 0.033 -0.451", "O 1.745 -1.680 -0.354", "O 2.023 0.993 -1.767", "O 2.325 0.591 1.058", "O 0.894 -0.287 -3.748", "O 0.113 -0.897 -2.697", "O 1.058 1.789 2.936", "O 0.245 -2.743 1.636", "O -2.178 0.485 -2.880", "H -2.157 1.127 2.826", "H -1.146 -1.820 1.416", "H -3.744 0.685 0.067", "H 1.527 -2.194 -1.145", "H 2.972 1.179 -1.770", "H 1.845 1.081 1.821", "H 2.999 0.007 1.441", "H 1.467 0.314 -3.188", "H -0.754 -0.402 -2.755", "H 1.207 2.747 2.919", "H 0.105 1.664 2.706", "H 0.855 -2.391 0.931", "H 0.693 -2.562 2.476", "H -2.876 -0.010 -3.336", "H -2.512 0.618 -1.963"], "intermediate 1": ["O -1.554 0.956 2.232", "Si -1.668 0.269 0.726", "O -1.964 -1.335 0.826", "O -2.988 0.868 -0.070", "O -0.308 0.618 -0.021", "Al 1.223 0.145 -0.726", "O 1.705 -1.556 -0.597", "O 2.074 1.265 -1.798", "O 2.208 0.648 0.877", "O 0.887 0.018 -3.696", "O 0.144 -0.312 -2.505", "O 0.918 -0.046 3.084", "O 0.384 -2.471 1.611", "O -2.105 0.996 -2.752", "H -2.284 0.816 2.855", "H -1.173 -1.868 1.111", "H -3.273 1.771 0.139", "H 1.451 -2.123 -1.337", "H 2.947 1.596 -1.554", "H 1.786 0.399 1.753", "H 3.143 0.394 0.929", "H 1.554 0.642 -3.286", "H -0.723 0.205 -2.611", "H 1.276 0.204 3.950", "H 0.047 0.403 3.003", "H 0.914 -2.213 0.810", "H 0.641 -1.808 2.282", "H -2.717 0.552 -3.360", "H -2.545 0.969 -1.874"], "saddle 2": ["O -0.844 -1.502 1.502", "Si 0.013 -2.288 0.358", "O 0.686 -3.593 1.108", "O -1.053 -2.811 -0.800", "O 1.096 -1.390 -0.393", "Al 1.822 0.156 -0.715", "O 2.216 0.927 0.814", "O 3.210 0.083 -1.764", "O -1.830 -0.822 -2.536", "O 0.247 0.818 -2.804", "O 0.543 1.243 -1.451", "O 0.436 0.538 2.706", "O -1.480 2.292 2.021", "O -1.530 2.082 -0.525", "H -0.383 -0.795 2.024", "H 1.259 -4.168 0.579", "H -1.738 -3.447 -0.544", "H 2.636 1.798 0.804", "H 3.107 -0.299 -2.645", "H -1.615 -1.564 -1.923", "H -2.554 -0.342 -2.105", "H -0.525 0.188 -2.680", "H -0.541 1.697 -0.937", "H 1.182 0.716 2.055", "H 0.839 0.454 3.583", "H -1.235 3.185 2.308", "H -0.763 1.695 2.364", "H -1.711 2.959 -0.904", "H -1.491 2.191 0.500"], "intermediate 2": ["O 1.640 1.775 1.785", "Si 0.526 1.852 0.560", "O 1.248 1.622 -0.903", "O -0.065 3.377 0.412", "O -0.569 0.744 0.880", "Al -1.314 -0.815 0.537", "O -0.291 -1.617 2.020", "O -2.880 -1.251 1.204", "O -2.252 -0.144 -1.076", "O -0.375 -1.977 -0.536", "O -0.849 -2.274 -1.877", "O 2.072 -0.961 -0.855", "O -0.961 1.552 -2.596", "O 2.261 -0.974 1.928", "H -0.084 1.610 -2.150", "H 1.645 0.718 -1.013", "H -0.570 3.749 1.150", "H 0.699 -1.414 2.029", "H -2.883 -1.649 2.084", "H -3.196 0.064 -1.006", "H 1.182 -1.415 -0.813", "H 2.193 -0.002 2.049", "H -1.567 -1.619 -2.002", "H 2.583 -1.407 -1.546", "H 2.377 2.405 1.771", "H -1.812 0.546 -1.671", "H -0.785 1.154 -3.463", "H 2.408 -1.072 0.960", "H -0.380 -2.576 2.139"], "saddle 3": ["O -2.355 1.827 -0.842", "Si -0.748 1.874 -1.090", "O -0.495 2.253 -2.661", "O 0.025 2.975 -0.170", "O -0.062 0.405 -0.736", "Al 0.517 -0.248 0.907", "O 1.778 -1.499 0.978", "O -0.564 0.130 2.269", "O -0.725 -1.808 0.474", "O 2.130 1.428 2.367", "O 1.624 1.264 1.013", "O -3.050 0.478 1.358", "O 1.935 -2.824 -1.317", "O 0.334 -1.180 -2.517", "H -2.678 1.360 -0.020", "H -1.114 1.918 -3.327", "H 0.724 2.540 0.401", "H 2.659 -1.162 1.195", "H 1.908 -2.391 -0.412", "H -0.686 -2.555 1.094", "H -1.665 -1.577 0.397", "H 3.081 1.259 2.253", "H -0.292 0.895 2.795", "H -2.155 0.353 1.788", "H -3.580 0.978 1.996", "H 1.557 -3.708 -1.197", "H 0.815 -0.753 -3.245", "H 0.119 -0.359 -1.638", "H 0.966 -1.873 -2.113"], "intermediate 3": ["O -2.709 0.856 -1.536", "Si -1.337 1.688 -1.303", "O -0.930 2.204 -2.800", "O -1.428 2.917 -0.250", "O -0.175 0.649 -0.686", "Al 0.663 0.396 1.071", "O 0.114 2.001 1.582", "O 2.263 0.208 0.331", "O -2.961 -1.135 0.223", "O -0.379 -1.897 2.343", "O -0.450 -1.065 1.159", "O 0.188 -1.324 -2.260", "O 2.775 -1.528 -1.623", "O 1.362 -0.086 2.878", "H 1.158 -1.512 -2.122", "H -0.230 2.869 -2.883", "H -0.883 2.732 0.581", "H 0.125 2.255 2.513", "H 3.364 -1.102 -2.263", "H -2.032 -1.158 0.582", "H -3.089 -1.991 -0.211", "H -0.001 -2.724 1.995", "H 2.984 0.096 0.965", "H -0.280 -2.112 -1.945", "H -2.886 0.104 -0.902", "H 2.636 -0.853 -0.896", "H 1.316 0.560 3.601", "H -0.023 -0.171 -1.298", "H 0.844 -0.879 3.155"], "saddle 4": ["O -1.940 2.637 -0.613", "Si -2.559 1.327 0.136", "O -4.170 1.239 -0.171", "O -2.508 1.369 1.764", "O -1.698 0.059 -0.452", "Al 0.925 0.255 -1.167", "O 0.483 1.935 -1.377", "O 0.288 -0.962 -2.229", "O 2.736 0.203 -1.673", "O 1.135 -0.095 0.583", "O 1.371 -1.503 0.840", "O -0.075 0.880 2.757", "O -1.254 -2.229 0.953", "O 3.722 -1.896 -0.546", "H -1.002 2.492 -0.935", "H -4.461 1.334 -1.089", "H -1.614 1.228 2.184", "H 1.180 2.602 -1.304", "H -0.670 -1.082 -2.176", "H 4.482 -1.753 0.039", "H 3.251 -0.590 -1.291", "H 0.415 0.546 1.957", "H 0.451 -1.871 0.894", "H 0.405 1.673 3.038", "H -1.644 -0.776 0.073", "H -1.521 -3.057 0.524", "H -1.625 -2.272 1.849", "H 2.954 0.271 -2.617", "H 2.940 -1.965 0.048"], "the products' complex": ["O -2.255 1.479 -0.758", "Si -0.870 1.415 -1.597", "O -1.260 2.089 -3.038", "O 0.384 2.240 -0.955", "O -0.429 -0.175 -1.732", "Al 1.167 -0.416 1.688", "O 0.001 0.475 2.632", "O 2.199 -1.422 2.648", "O 0.148 -1.433 0.544", "O 3.010 0.015 -0.120", "O 1.977 0.753 0.597", "O -2.470 0.456 1.709", "O -2.126 -2.237 1.476", "O 2.066 -0.479 -2.678", "H -2.323 1.103 0.161", "H -0.540 2.339 -3.636", "H 1.021 1.724 -0.387", "H 0.277 0.983 3.407", "H -2.692 -2.650 0.806", "H -0.715 -1.839 0.902", "H -0.091 -1.008 -0.332", "H 2.622 -0.112 -1.021", "H 2.916 -1.906 2.217", "H -1.573 0.544 2.146", "H -3.103 0.914 2.283", "H -2.469 -1.316 1.585", "H 2.336 -1.351 -3.009", "H 0.441 -0.338 -2.182", "H 2.352 0.154 -3.356"]}, "run_times": ["search by a learned potential (OrbMol-v2) plus a model of solvation (29 atoms): 862 s on 32 vCPUs (AMD EPYC).", "convergence of saddles, with the descents to their ends, by B3LYP-D4 in C-PCM water, in PySCF, 10 runs (29 atoms): 298 to 1,918 s each on 16 vCPUs (AMD EPYC, Intel Xeon).", "relaxation of the lowest candidates by B3LYP-D4 in C-PCM water, in PySCF, 6 runs (29 atoms): 221 to 840 s each on 16 vCPUs (AMD EPYC, Intel Xeon).", "search by a learned potential (OrbMol-v2) plus a model of solvation, 6 runs (11 to 29 atoms): 79 to 1,857 s each on 16 vCPUs (AMD EPYC, Intel Xeon).", "vibrations by B3LYP-D4 in C-PCM water, in PySCF, 12 runs (29 atoms): 601 to 1,037 s each on 32 vCPUs (AMD EPYC, Intel Xeon).", "def2-TZVPD single points in PySCF, in four functionals in SMD water, and in ωB97M-V also in C-PCM and a vacuum, 14 runs (29 atoms): 698 to 1,110 s each on 8 vCPUs (AMD EPYC, Intel Xeon).", "relaxation of the lowest candidates by B3LYP-D4 in C-PCM water, in PySCF (16 atoms): 190 s on 8 vCPUs (AMD EPYC).", "vibrations by B3LYP-D4 in C-PCM water, in PySCF (16 atoms): 237 s on 16 vCPUs (AMD EPYC).", "relaxation of the lowest candidates by B3LYP-D4 in C-PCM water, in PySCF, 4 runs (4 to 13 atoms): 19 to 137 s each on 4 vCPUs (AMD EPYC).", "vibrations by B3LYP-D4 in C-PCM water, in PySCF, 4 runs (4 to 13 atoms): 13 to 184 s each on 4 vCPUs (AMD EPYC, Intel Xeon).", "search by a learned potential (OrbMol-v2) plus a model of solvation, 2 runs (4 to 9 atoms): 60 to 208 s each on 4 vCPUs (AMD EPYC).", "def2-TZVPD single points in PySCF, in four functionals in SMD water, and in ωB97M-V also in C-PCM and a vacuum, 5 runs (4 to 16 atoms): 22 to 324 s each on 4 vCPUs (AMD EPYC, Intel Xeon)."]}